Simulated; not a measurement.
{"formula": "Bi3O4F", "space_group": "R-3m", "property": "orbital make-up of the electronic states", "method": {"name": "r²SCAN, with Löwdin's projections of the states", "program": "our DFT code", "known_error": "In our tests on 61 crystals, our DFT code and VASP agreed within 0.05 eV on a centre and 1 point on a share nine times in ten, but another choice of orbitals often changes a share by 10 to 60% of itself, and typically moves a centre by 0.1 eV, or by 0.3 for an early metal's d and 0.7 for a metal's p."}, "notes": ["Our DFT code projects the states on free atoms' orbitals, made orthogonal by Löwdin's method, and our own script averages over energy, so counts and shares are approximate.", "A shell's centre is the mean energy of the middle 80% of its filled states, over all its element's atoms, and its marks are the means around their 10% and 90% points. Its count includes its share of the bonds, so a formally empty shell has one too.", "What a shell has below the lowest energy that is counted, as in the 2s bands of N, O and F, is left out, so its count can be short.", "Energies are from the valence-band top, and states are counted down to −12 eV, or −17 for Bi 6s. A shell may have gaps between its marks, so its centre is a mean and needn't be a level. Weight in a distant band can pull a mark far out, and the centre too.", "The shares of the highest filled and the lowest empty state are means over any states that are degenerate with them. Those within 0.3 eV can differ, since a flatter band nearby can outweigh that state.", "The rest of the states lies in shells that aren't named, such as most elements' outer s, or in no orbital, as between the atoms.", "These states are calculated without spin–orbit coupling, which would split Bi 6p.", "The remaining notes are on the crystal's structure and ground state.", "With spin–orbit coupling a gap in r²SCAN is usually too narrow, so it needn't be nearer the real one than the gap without."], "caution": "The crystal's structure or ground state is in some doubt; see the notes after the results.", "structure": {"cell": {"a": 3.927, "c": 28.247}, "sites": [["Bi", "3a", 0, 0, 0], ["Bi", "6c", 0, 0, 0.2249], ["O", "6c", 0, 0, 0.0931], ["O", "6c", 0, 0, 0.3], ["F", "3b", 0, 0, 0.5]], "relaxed_in": "r²SCAN", "starting_structure": "a calculated one from the Alexandria database"}, "values": {"filled_shells": {"Bi 6s": {"electrons_per_atom": 1.8, "centre_eV": -8.28, "lower_mark_eV": -10.1, "upper_mark_eV": -0.8}, "Bi 6p": {"electrons_per_atom": 1.3, "centre_eV": -3.72, "lower_mark_eV": -5.1, "upper_mark_eV": -1.6}, "O 2p": {"electrons_per_atom": 5.0, "centre_eV": -2.51, "lower_mark_eV": -5.7, "upper_mark_eV": -0.5}, "F 2p": {"electrons_per_atom": 5.7, "centre_eV": -3.62, "lower_mark_eV": -4.9, "upper_mark_eV": -2.0}}, "shares_within_0.3_eV_of_the_valence_band_top_percent": {"O 2p": 77, "Bi 6s": 18, "Bi 6p": 2, "F 2p": 1, "the rest": 2}, "shares_within_0.3_eV_of_the_conduction_band_bottom_percent": {"Bi 6p": 75, "O 2p": 6, "Bi 6s": 1, "F 2p": 1, "the rest": 17}, "shares_of_the_highest_filled_state_percent": {"O 2p": 83, "Bi 6s": 13, "Bi 6p": 2, "the rest": 2}, "shares_of_the_lowest_empty_state_percent": {"Bi 6p": 77, "O 2p": 5, "the rest": 19}}, "ground_state": {"method": "r²SCAN", "program": "our DFT code", "energy_above_hull_meV_per_atom": 32, "magnetic_order": "none"}, "notes_on_the_results": {"notes": ["The remaining notes are on the crystal's structure and ground state.", "Another structure of this formula, one from the Materials Project in space group P2/c, lies 18 meV per atom below the crystal.", "Without spin–orbit coupling, a wide gap in r²SCAN of an oxide of Bi is typically within about 10% of the measured edge of absorption."]}, "run_times": {"this_property": ["Our DFT code, r²SCAN single point with density of states (8 atoms, 8×8×8 k-mesh, 16×16×16 k-mesh for the density of states): 13 s on 16 vCPUs (AMD EPYC)."]}}